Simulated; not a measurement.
{"formula": "Na3LaHo2Se6", "space_group": "C2/m", "property": "orbital make-up of the electronic states", "method": {"name": "r²SCAN+rVV10, with Löwdin's projections of the states", "program": "our DFT code", "known_error": "In our tests on 61 crystals, our DFT code and VASP agreed within 0.05 eV on a centre and 1 point on a share nine times in ten, but another choice of orbitals often changes a share by 10 to 60% of itself, and typically moves a centre by 0.1 eV, or by 0.3 for an early metal's d and 0.7 for a metal's p."}, "notes": ["Our DFT code projects the states on free atoms' orbitals, made orthogonal by Löwdin's method, and our own script averages over energy, so counts and shares are approximate.", "A shell's centre is the mean energy of the middle 80% of its filled states, over all its element's atoms, and its marks are the means around their 10% and 90% points. Its count includes its share of the bonds, so a formally empty shell has one too.", "The shares of the highest filled and the lowest empty state are means over any states that are degenerate with them. Those within 0.3 eV can differ, since a flatter band nearby can outweigh that state.", "The rest of the states lies in shells that aren't named, such as most elements' outer s, or in no orbital, as between the atoms. Most metals' empty p shells aren't projected on, so their neighbours' counts and shares take in part of that weight.", "The d shells of La and Ho are wide enough to take in part of the neighbours' states, so their weight in the filled states can be too high.", "The f shell of La is empty in the free atom, so its count is mixed in from other states, and its weight in the filled states depends much on the projection.", "These states are calculated without spin–orbit coupling, which would split Se 4p.", "The remaining notes are on the crystal's structure and ground state.", "Ho is calculated as trivalent, with its 4f electrons held in the core, so their moment and levels are left out. Its PAW file is pslibrary's, regenerated with an added f projector that was set by agreement with VASP.", "The gap in r²SCAN+rVV10 is usually too narrow, but the 4f levels that are left out, above all Pr's and Tb's, can really lie inside a wide gap, and make the real one narrower still."], "values": {"filled_shells": {"La 5d": {"electrons_per_atom": 1.8, "centre_eV": null, "lower_mark_eV": null, "upper_mark_eV": -1.0}, "La 4f": {"electrons_per_atom": 0.2, "centre_eV": -0.92, "lower_mark_eV": -3.8, "upper_mark_eV": -0.2}, "Ho 5d": {"electrons_per_atom": 1.8, "centre_eV": null, "lower_mark_eV": null, "upper_mark_eV": -1.0}, "Se 4p": {"electrons_per_atom": 4.9, "centre_eV": -1.51, "lower_mark_eV": -2.7, "upper_mark_eV": -0.5}}, "shares_within_0.3_eV_of_the_valence_band_top_percent": {"Se 4p": 93, "La 4f": 2, "Ho 5d": 1, "La 5d": 1, "the rest": 2}, "shares_within_0.3_eV_of_the_conduction_band_bottom_percent": {"Ho 5d": 48, "La 5d": 31, "Se 4p": 9, "La 4f": 1, "the rest": 10}, "shares_of_the_highest_filled_state_percent": {"Se 4p": 95, "La 4f": 3, "the rest": 1}, "shares_of_the_lowest_empty_state_percent": {"Ho 5d": 51, "La 5d": 31, "Se 4p": 8, "the rest": 10}}, "structure": {"cell": {"a": 7.228, "b": 12.527, "c": 7.27, "beta": 109.43}, "sites": [["Na", "2a", 0, 0, 0], ["Na", "4g", 0, 0.3354, 0], ["La", "2d", 0, 0.5, 0.5], ["Ho", "4h", 0, 0.167, 0.5], ["Se", "4i", 0.2317, 0, 0.7355], ["Se", "8j", 0.2481, 0.1735, 0.2654]], "relaxed_in": "r²SCAN+rVV10", "starting_structure": "a calculated one from the Alexandria database"}, "ground_state": {"method": "r²SCAN+rVV10", "program": "our DFT code", "energy_above_hull_meV_per_atom": 8, "magnetic_order_without_4f_moments": "none"}, "notes_on_the_results": {"notes": ["Part of La 5d lies far down, among the s bands, which pull its lower mark down to −10.6 eV, and can pull its centre too, which comes out at −2.67 eV, so neither is given as a value.", "Part of Ho 5d lies far down, among the s bands, which pull its lower mark down to −11.0 eV, and can pull its centre too, which comes out at −2.71 eV, so neither is given as a value.", "Energies are from the valence-band top, and states are counted down to −12 eV, or −17 for La 5d, Ho 5d and Se 4p. A shell may have gaps between its marks, so its centre is a mean and needn't be a level. Weight in a distant band can pull a mark far out, and the centre too."]}, "run_times": {"this_property": ["Our DFT code, r²SCAN+rVV10 single point with density of states (12 atoms, 100 k-points, 800-point k-mesh for the density of states): 27 s on 16 vCPUs (AMD EPYC)."]}}